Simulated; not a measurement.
{"formula": "Cu2CdSiTe2S2", "space_group": "Fmm2", "property": "point defect", "of": {"defect": "Te vacancy"}, "method": {"name": "HSE06 supercell at one k-point, with the atoms held where r²SCAN left them after a search in PBEsol, and corrected for its size", "program": "VASP 6.6.1, with our DFT code for the band gap and the permittivities, and pydefect 0.10.1 for the correction", "known_error": "Seven anion vacancies' levels were 0.5 eV from measured ones on average."}, "notes": ["Charges from +2 to 0 were calculated, in a supercell of 48 atoms whose images lie 10.7 Å apart. There, at one mean-value k-point, away from Γ, VASP relaxed six defect structures with PBEsol, and then, with r²SCAN, the best at each charge that the defect held. A relaxation stops, often at its first step in the second functional, once it is predicted to gain under 4 meV more in the first or 8 meV in the second, and that gain is counted. One that runs out of steps may have up to 50 meV left. The size correction (after Kumagai and Oba) uses a static permittivity of 10.9 to 12.3 by axis.", "Only the nearest neighbours are listed, so longer bonds may be left out.", "The remaining notes are on the crystal's structure and ground state.", "r²SCAN puts Cu's and Ag's filled d levels too high, so such a compound's gap is typically 0.6 to 1.1 eV too narrow, and can close."], "caution": "Some of these results are doubtful; see the notes after them.", "structure": {"cell": {"a": 8.194, "b": 8.265, "c": 11.006}, "sites": [["Cu", "8b", 0.25, 0.25, 0], ["Cd", "4a", 0, 0, 0.2079], ["Si", "4a", 0, 0, 0.7114], ["Te", "8c", 0, 0.231, 0.859], ["S", "8d", 0.2143, 0, 0.5947]], "relaxed_in": "r²SCAN", "starting_structure": "a calculated one from the Open Quantum Materials Database"}, "values": {"host_band_gap_eV": 1.17, "stable_charges": [0], "further_charges_may_be_stable": true, "transition_levels": []}, "ground_state": {"method": "r²SCAN", "program": "our DFT code", "energy_above_hull_meV_per_atom": 77, "magnetic_order": "none"}, "notes_on_the_results": {"notes": ["VASP then ran HSE06 on one of the defect's structures and on the perfect cell, with the atoms held. Those are the states that were stable in r²SCAN or might become so, and the hybrid hasn't tested any other charge. The valence-band top is the perfect cell's highest level, moved by r²SCAN's step from its k-point to the true top, and the gap of 1.2 eV is HSE06's by our DFT code. These values leave out spin–orbit coupling, which narrows the ground state's gap by 0.02 eV.", "The defect is neutral at every Fermi level, with no level found in the gap. No positive state was found to be stable in the gap. No negative state was found to be stable in the gap.", "Counting from the valence-band top, the study from r²SCAN's energies, in the same gap, has no level in the gap.", "At a charge of 0, one Cd atom nearby moves 1.0 Å towards the site, and then has 1 Si at 2.73 Å, 2 S at 2.82 to 2.88 Å, 1 Te at 3.13 Å and 2 Cu at 3.45 Å.", "No run was made at a negative charge, since the search stops where PBEsol shows no level of the defect's own for more electrons, so such a state isn't ruled out."]}, "run_times": {"this_property": ["Our DFT code, r²SCAN single point (8 atoms, 4×4×4 k-mesh): 12 s on 4 vCPUs (AMD EPYC).", "Our DFT code, HSE06 single point with band energies (8 atoms, 75 k-points, bands at 1 k-point): 56 s on 16 vCPUs (AMD EPYC).", "Our DFT code, r²SCAN single point with band energies (8 atoms, 5×5×5 k-mesh, bands at 4 k-points): 17 s on 4 vCPUs (AMD EPYC).", "Our DFT code, r²SCAN DFPT Γ-point phonons, permittivity and Born charges with their ground state (8 atoms, 200 k-points, further k-points of its own for the field's response): 84 s on 16 vCPUs (AMD EPYC).", "pydefect, finite-size charge corrections, 3 runs: 2 to 3 s each on 4 vCPUs, summing to 7 s.", "Its runs, timed or not, include those on the perfect crystal, and the semilocal search for the defect's structures."]}}